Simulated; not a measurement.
{"formula": "CdP2", "space_group": "P4_32_12", "property": "self-trapping of a carrier as a small polaron", "of": {"carrier": "electron"}, "method": {"name": "r²SCAN supercell at one k-point, searched from several distortions in PBEsol, with the carrier's self-interaction avoided by taking its energy from an orbital of the distorted, neutral cell and its forces from a run with a twentieth of it", "program": "VASP 6.6.1, with our DFT code for the permittivities", "known_error": "In 34 cases in oxides and halides, of which only three were free holes, it agreed with measurement on whether a carrier traps itself."}, "notes": ["A starting distortion around a single atom was calculated for Cd, and for no other element.", "The remaining notes are on the crystal's structure and ground state.", "The gap in r²SCAN is typically 20 to 30% too narrow, by our tests."], "values": {"trapping_energy_eV": 0.0}, "structure": {"cell": {"a": 5.317, "c": 19.838}, "sites": [["Cd", "8b", 0.1264, 0.3477, 0.2016], ["P", "8b", 0.0202, 0.0231, 0.626], ["P", "8b", 0.1925, 0.7147, 0.4348]], "relaxed_in": "r²SCAN", "starting_structure": "a calculated one from the Materials Project"}, "ground_state": {"method": "r²SCAN", "program": "our DFT code", "energy_above_hull_meV_per_atom": 0, "magnetic_order": "none"}, "notes_on_the_results": {"notes": ["The supercell has 96 atoms, and its images lie 10.6 Å apart. In that cell, at one mean-value k-point, away from Γ, VASP relaxed three starting distortions with PBEsol, in which none bound the electron, and then the likeliest of them with r²SCAN. In r²SCAN, at that k-point, the undistorted cell's lowest empty orbital is 71% on P and 29% on Cd, counting only what lies within spheres about the atoms, which would miss much of it if it is s-like.", "No self-trapped electron was found. From the likeliest starting structure it spread too far to count as localised in both functionals, even when the forces that it exerts on the atoms were artificially increased. So the trapping energy is given as 0. A large polaron, wider than the cell, isn't ruled out."]}, "run_times": {"this_property": ["Our DFT code, r²SCAN single point (24 atoms, 18 k-points): 18 s on 4 vCPUs (AMD EPYC).", "Our DFT code, r²SCAN DFPT Γ-point phonons, permittivity and Born charges with their ground state (24 atoms, 32 k-points, further k-points of its own for the field's response): 2.2 min on 16 vCPUs (AMD EPYC).", "pydefect, finite-size charge corrections, 2 runs: 4 to 5 s each on 4 vCPUs (AMD EPYC)."]}}